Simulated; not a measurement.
{"formula": "Na2CeBiS4", "space_group": "P2/m", "property": "magnetic ground state among collinear orders", "method": {"name": "r²SCAN", "program": "dft", "known_error": "On compounds of Ce, Yb and the actinides in our tests, it told rightly whether a magnet has a net moment or is an antiferromagnet in 29 of 41, and gave moments to 30 of 43 that have no magnetic order. Its competing phases and elements may have used any of our builds. Put on one zero, their energies agreed within 0.13 meV per atom in nine of ten, but about one magnetic run in fifty ended in another state."}, "notes": ["The moments are spins alone, and a site's is that within a sphere whose radius is about 0.4 of its atom's shortest bond.", "The values with spin–orbit coupling rest on a further run, with no atom moved and the spins started along c. All the others leave it out. A small change in Ce's spin doesn't show that the coupling matters little.", "r²SCAN leaves the 4f electron of trivalent Ce at the Fermi level, which can make an insulator a metal. A partly filled 4f shell has several states in r²SCAN, and a calculation can end in one that is up to 0.1 eV per atom above the lowest.", "The ground state's two gaps alone don't show whether spin–orbit coupling has inverted the bands.", "Beside the open 4f shell of trivalent Ce, Eu or Yb, the gap in r²SCAN usually opens at the 4f levels, and was 4 to 8 times too narrow in our tests on five oxides.", "With spin–orbit coupling a gap in r²SCAN is usually too narrow, unless the bands are inverted, so it needn't be nearer the real one than the gap without.", "The moment on Ce is the spin alone, without the orbital moment, which opposes the spin and is usually larger."], "caution": "Some of these results are doubtful; see the notes after them.", "structure": {"cell": {"a": 7.115, "b": 4.111, "c": 7.081, "beta": 109.54}, "sites": [["Na", "1a", 0, 0, 0], ["Na", "1e", 0.5, 0.5, 0], ["Ce", "1f", 0, 0.5, 0.5], ["Bi", "1g", 0.5, 0, 0.5], ["S", "2m", 0.2477, 0, 0.7363], ["S", "2n", 0.2561, 0.5, 0.2624]], "relaxed_in": "r²SCAN", "starting_structure": "a calculated one from the Alexandria database"}, "values": {"magnetic_order": "ferromagnetic", "kind_of_order_is_decided_in_this_method": false, "net_moment_μB_per_formula_unit": 1.0, "magnetisation_T": 0.06, "site_moments_μB": {"Ce": 1.0}, "with_spin_orbit": {"sizes_of_spin_moments_μB": {"Ce": 0.98}, "net_spin_moment_μB_per_formula_unit": 0.99}, "without_it_on_the_same_k_points": {"sizes_of_spin_moments_μB": {"Ce": 1.0}, "net_spin_moment_μB_per_formula_unit": 1.0}, "list_of_orders": [{"order": "spins opposed in all of the Ce–Ce pairs at 4.11 Å, none at 7.08 Å and all at 7.12 Å", "energy_meV_per_magnetic_atom": -0.3}, {"order": "spins opposed in all of the Ce–Ce pairs at 4.11 Å, all at 7.08 Å and none at 7.12 Å", "energy_meV_per_magnetic_atom": -0.3}, {"order": "spins opposed in all of the Ce–Ce pairs at 4.11 Å, none at 7.08 Å and none at 7.12 Å", "energy_meV_per_magnetic_atom": -0.2}, {"order": "spins opposed in none of the Ce–Ce pairs at 4.11 Å, all at 7.08 Å and none at 7.12 Å", "energy_meV_per_magnetic_atom": -0.1}, {"order": "parallel spins", "energy_meV_per_magnetic_atom": 0}]}, "ground_state": {"method": "r²SCAN", "program": "dft", "energy_above_hull_meV_per_atom": 0}, "notes_on_the_results": {"notes": ["By their coarse meshes of k-points, the list's energies can be several meV off.", "The lowest orders that were compared lie within 1 meV per magnetic atom of each other, so in this method the crystal would order only below about 10 K, if at all, unless other pairs of spins couple more strongly.", "The magnetic order is undecided, since the lowest states are too close to rank with confidence. One of them has opposed spins and no net moment, and the values are for another.", "No state is clearly lower than this one, of those found from nine collinear starts. The list's distances and energies, per Ce, are from rougher runs with fewer k-points, on the structure relaxed from parallel spins. With the full k-points, and relaxed only where that promised a gain, the best other state lies 0.2 meV per Ce lower. That is so slight that parallel spins are shown by convention. The list leaves out further states, from −0.1 up."]}}